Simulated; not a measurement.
{"formula": "Ni5Rh2Cu2", "space_group": "C2/m", "property": "magnetic ground state among collinear orders", "method": {"name": "r²SCAN", "program": "dft", "known_error": "On metals of V to Ni other than oxides and halides in our tests, it told rightly whether a magnet has a net moment or is an antiferromagnet in 82 of 96, made strong magnets' net moments 14% too large on average, and gave moments to 13 of 22 that have no magnetic order. Its competing phases and elements may have used any of our builds. Put on one zero, their energies agreed within 0.13 meV per atom in nine of ten, but about one magnetic run in fifty ended in another state."}, "notes": ["The moments are spins alone, and a site's is that within a sphere whose radius is about 0.4 of its atom's shortest bond.", "A label such as Ni1 counts that element's sites, in the structure's order.", "Moments that are too large can reverse the polarisation's sign, as they do in iron.", "In our tests r²SCAN made most magnetic metals' net moments too large, a few by over half. A weak moment can be several times too large, and even a large one may not be real."], "caution": "Some of these results are doubtful; see the notes after them.", "values": {"magnetic_order": "ferromagnetic", "kind_of_order_is_decided_in_this_method": true, "net_moment_μB_per_formula_unit": 5.6, "magnetisation_T": 0.63, "site_moments_μB": {"Ni1": 0.86, "Ni2": 0.89, "Ni3": 0.81, "Rh": 0.79, "Cu": 0.07}, "spin_polarisation_at_fermi_level_percent": -64, "list_of_orders": [{"order": "parallel spins", "energy_meV_per_magnetic_atom": 0}, {"order": "spins opposed in none of the Ni3–Ni3 pairs at 2.48 Å, none of the Ni2–Rh pairs at 2.51 Å and all at 2.55 Å (0.4 μB on Rh)", "energy_meV_per_magnetic_atom": 41}, {"order": "spins opposed in all of the Ni3–Ni3 pairs at 2.48 Å, none of the Ni2–Rh pairs at 2.51 Å and none at 2.55 Å (0.6 μB on Rh)", "energy_meV_per_magnetic_atom": 50}]}, "structure": {"cell": {"a": 10.819, "b": 3.565, "c": 5.716, "beta": 108.92}, "sites": [["Ni", "2a", 0, 0, 0], ["Ni", "4i", 0.2216, 0, 0.3295], ["Ni", "4i", 0.3299, 0, 0.0012], ["Rh", "4i", 0.4419, 0, 0.6721], ["Cu", "4i", 0.1156, 0, 0.6746]], "relaxed_in": "r²SCAN", "starting_structure": "a calculated one from the Alexandria database"}, "ground_state": {"method": "r²SCAN", "program": "dft", "energy_above_hull_meV_per_atom": 39}, "notes_on_the_results": {"notes": ["By their coarse meshes of k-points, the list's energies can be several meV off.", "The polarisation is averaged over about 0.1 eV, and is negative since it favours the minority spin.", "This is the lowest state found from 37 collinear starts. The list's distances and energies, per Ni or Rh atom, are from rougher runs with fewer k-points, on the structure relaxed from parallel spins. With the two compared states relaxed and with the full k-points, the best other state lies 39 meV per Ni or Rh atom higher. The list leaves out further states, from +66 up.", "The ground state leaves out spin–orbit coupling, which is strong on Rh, and can change or remove the moments, and with them the order and any gap."]}}